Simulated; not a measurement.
{"formula": "BaCoF4", "space_group": "I4/mcm", "property": "magnetic ordering temperature, exchange couplings and magnons", "method": {"name": "r²SCAN+U (U = 2.3 eV on Co) fit to collinear orders' energies, with a classical Monte Carlo", "program": "The DFT code and UppASD 6.0.2", "known_error": "On oxides and fluorides with a U it was mostly too low, and came within a quarter of the measured ordering temperature for 7 of 9 in our first test but only 1 of 11 in a second, where it gave 0.1 to 2 times the measured one, and it was far too high for a ferromagnetic iodide."}, "notes": ["These values belong to the calculated collinear order, which may well not be the real one, and another order would have others.", "The couplings are from the energies of collinear orders, with the relaxed crystal held. 14 runs were made, in cells of up to 24 atoms. The k-meshes have 30 to 75 points.", "The model leaves out anisotropy, which can hold a collinear order against a small gain.", "The Curie–Weiss temperature is much rougher than an ordering temperature, and can have the wrong sign where couplings compete.", "A coupling's neighbours are the number of such pairs that an atom of its first site has, on average.", "With the same couplings, quantum spins S would have mean-field and Curie–Weiss temperatures (S + 1)/S times as large as these classical ones.", "With a U the couplings and magnons may still be too strong. Classical spins order too low, which can hide that in the temperature.", "The remaining notes are on the crystal's structure and ground state.", "In our tests on five chlorides and bromides, the gap in r²SCAN with a U was up to 1.5 eV too narrow. We have tested no fluoride, whose gap may be several eV too narrow.", "r²SCAN+U can choose the wrong magnetic order, or give one to a crystal that really has none."], "caution": "Some of these results are doubtful; see the notes after them.", "structure": {"cell": {"a": 5.964, "c": 11.25}, "sites": [["Ba", "4a", 0, 0, 0.25], ["Co", "4d", 0, 0.5, 0], ["F", "16l", 0.1672, 0.6672, 0.12]], "relaxed_in": "r²SCAN+U (U = 2.3 eV on Co)", "starting_structure": "a calculated one from the Alexandria database"}, "values": {"curie_temperature_K": null, "mean_field_temperature_K": null, "curie_weiss_temperature_K": 0.38, "model_keeps_the_order": false, "magnon_bandwidth_meV": null, "mean_spins_with_what_they_induce_μB": {"Co": 3.0}, "chief_couplings": [{"pair": "Co–Co", "distance_Å": 4.22, "neighbours": 4, "J_meV": 0.09}, {"pair": "Co–Co", "distance_Å": 5.63, "neighbours": 2, "J_meV": 0.0}, {"pair": "Co–Co", "distance_Å": 5.96, "neighbours": 4, "J_meV": -0.01}, {"pair": "Co–Co", "distance_Å": 7.03, "neighbours": 4, "J_meV": -0.04}, {"pair": "Co–Co", "distance_Å": 7.03, "neighbours": 4, "J_meV": -0.01}, {"pair": "Co–Co", "distance_Å": 8.2, "neighbours": 8, "J_meV": 0.0}]}, "ground_state": {"method": "r²SCAN+U", "program": "dft", "energy_above_hull_meV_per_atom": 111, "magnetic_order": "ferromagnetic", "kind_of_order_is_decided_in_this_method": false}, "notes_on_the_results": {"notes": ["They are fitted to E = −Σ J e·e over pairs of unit vectors, so a positive J favours parallel spins. There are 7 couplings, out to 8.4 Å, which take in those of longer bonds. Of the couplings, 1 is too small to tell from none, and taken as none. The fit has no separate term for one bond within that reach, at 8.43 Å, so its coupling is either missing or taken in by others. The fit misses the energies by 0.00 meV per spin, where those energies span 0.56 meV per spin. One of the orders lies 0.21 meV per spin below the calculated order.", "All of one atom's couplings add up to: Co +0.10 meV.", "Cooled in UppASD, the model ends in another collinear order, 0.21 meV per spin below this order. That gain is 81.1% of the cooled state's energy. In that state the Co–Co pairs at 7.03 Å that are parallel in this order have a mean cosine of −1.00, and the Co–Co pairs at 8.20 Å that are parallel in this order have a mean cosine of −1.00.", "In a classical Monte Carlo (UppASD) the cooled state orders at 1.6 K, against 2.0 K in mean field. Since that state isn't the collinear order that was calculated, neither of its temperatures is given as a value.", "The remaining notes are on the crystal's structure and ground state.", "Another structure of this formula, a measured one (COD 4103704) in space group Cmc2_1, lies 109 meV per atom below the crystal.", "The magnetic order is undecided, since the lowest states are too close to rank with confidence.", "The gap depends on the order: in r²SCAN+U and on the same k-points, another state, with opposed spins and no net moment, has a gap that is 0.10 eV wider."]}, "run_times": {"this_property": ["r²SCAN+U single point, 11 runs (spin-polarised): from 17 s (24 atoms, 32 k-points) to 49 s (24 atoms, 36 k-points) on 4 vCPUs (Intel Xeon), summing to 6.1 min.", "r²SCAN+U single point, 3 runs (24 atoms, 30 k-points, spin-polarised): 10 to 17 s each on 16 vCPUs, summing to 38 s.", "UppASD, classical Heisenberg Monte Carlo temperature scan with the model's ground state (2 spins and 26 couplings per cell, supercells of some thousands of spins): 27 s on 16 vCPUs (Intel Xeon).", "Together these used 42 vCPU-minutes."]}}